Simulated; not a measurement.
{"material": "amorphous Nb₁₈Te₈₂ oxide", "family": "optical oxide films and glasses", "design": {"base": "Te", "second": "Nb", "second_percent": 18, "third": null, "third_percent": 0, "fourth": null, "fourth_percent": 0}, "nominal_atomic_percent": {"Nb": 5.83, "O": 67.64, "Te": 26.54}, "method": "One cell of this glass, which learned potentials quenched from the melt and DFT then relaxed. One cell's values scatter about the glass's. Springs kept the hot anions from pairing. So fast a quench leaves more disorder than a real glass has, and the composition may really crystallise or unmix. VASP then calculated the cells in r²SCAN+rVV10 at one k-point, without spin. A cell counts as relaxed if no force is over 0.15 eV/Å. A learned potential proposes how the ions follow a strain or a field, and directions in which it slides are pinned. That can leave one cell's modulus a fifth too high. The moduli are Voigt's averages, an upper bound. Neighbours are counted within 1.32 times the cation's usual distance to its three nearest anions, and their means are over the cations. The mean bond length averages each kind of bond's median. The formation energy is from the elements' crystals and molecules, whose runs had their own cutoff and k-meshes, with no correction. The electrons' responses are plain r²SCAN's. The spectrum is of independent electrons on a finer mesh, with the empty bands raised by HSE06's shift. Tauc's line is fitted where α is 30,000 to 200,000 per cm, and no gap is given where it ends well below the cells' lowest transitions. The index is at 633 nm, from ε∞ in a finite field, with that spectrum's dispersion.", "check_against_measurements": {"summary": "Against measurements on dense films and bulk glasses of oxides and oxynitrides, this method's mean error, and its root-mean-square error in a change, were: density 1% low and 5% (45 cases); Young's modulus 18% low and 21% (29 cases); index 1% high and 3% (34 cases); dielectric constant κ 3% low and 37% (76 cases); Tauc gap 13% low and 23% (31 cases, and 1 with no value). Over amorphous materials of all sorts, they were 1% high and 2% for 50 bond lengths, and 1% high and 13% for 53 coordination numbers. No formation energy or thermal conductivity was compared.", "properties": {"density": {"bar": "met", "least_change_taken_as_resolved": "12%"}, "Young's modulus": {"bar": "missed, with an error in a change of 21% (23% among films), against a bar of 11% and 64% for predicting no change", "least_change_taken_as_resolved": "26%"}, "refractive index": {"bar": "missed, with an error in a change of 4.1% among films, against a bar of 3.5% and 19% for predicting no change", "least_change_taken_as_resolved": "7%"}, "dielectric constant κ": {"bar": "missed, with an error in a change of 37% (45% among films), against a bar of 15% and 90% for predicting no change", "least_change_taken_as_resolved": "57%"}, "Tauc gap": {"bar": "missed, with an error in a change of 23%, against a bar of 9% and 39% for predicting no change", "least_change_taken_as_resolved": "26%"}, "mean bond length": {"bar": "missed, with an error in a change of 2.7% among films, against a bar of 2% and 22% for predicting no change", "least_change_taken_as_resolved": "4%"}, "mean coordination number": {"bar": "missed, with an error in a change of 13% (15% among films), against a bar of 10% and 69% for predicting no change", "least_change_taken_as_resolved": "17%"}}}, "atoms_in_the_cell": {"Nb": 6, "O": 69, "Te": 27}, "density_g_per_cm3": 5.431, "youngs_modulus_gpa": 59.256, "mean_coordination": 4.424, "mean_bond_length_angstrom": 1.979, "formation_energy_ev_per_atom": -1.468, "bulk_modulus_gpa": 36.834, "shear_modulus_gpa": 24.051, "failures": [], "structure_from_the_learned_potential": {"cubic_cell_side_angstrom": 11.431, "positions_angstrom": {"Nb": [[8.323, 7.253, 7.671], [1.598, 10.194, 2.282], [2.136, 4.264, 6.29], [7.817, 0.034, 2.881], [8.663, 5.354, 4.584], [8.447, 2.998, 2.247]], "O": [[6.825, 4.457, 4.938], [8.953, 9.227, 8.404], [0.78, 4.164, 7.498], [1.406, 6.636, 2.629], [6.528, 10.313, 1.697], [4.796, 8.217, 7.706], [0.934, 2.265, 0.305], [5.586, 3.665, 9.309], [2.67, 10.607, 0.942], [10.962, 9.634, 3.789], [7.933, 4.996, 9.341], [10.139, 6.935, 8.174], [8.053, 2.935, 7.397], [6.645, 5.76, 0.042], [10.374, 6.217, 3.957], [1.189, 6.732, 9.0], [10.193, 2.37, 1.951], [6.619, 3.378, 1.332], [9.272, 3.672, 4.045], [0.989, 2.18, 9.157], [7.905, 1.187, 1.195], [3.078, 5.888, 7.076], [1.062, 10.972, 8.338], [4.147, 10.025, 5.457], [6.433, 11.11, 4.304], [0.078, 9.426, 6.405], [7.825, 8.296, 6.285], [8.441, 5.039, 2.139], [5.412, 8.025, 2.817], [1.265, 5.125, 4.858], [10.044, 3.886, 8.824], [6.159, 10.201, 9.151], [2.904, 3.887, 9.824], [2.029, 4.675, 0.651], [10.927, 5.977, 1.236], [3.874, 4.242, 4.936], [4.162, 2.882, 0.532], [0.308, 10.996, 10.838], [6.65, 6.081, 7.471], [9.258, 0.324, 4.05], [3.556, 7.086, 1.116], [5.147, 1.092, 2.177], [9.301, 10.48, 1.704], [1.682, 2.413, 5.657], [7.946, 0.094, 7.06], [7.339, 7.444, 9.401], [2.059, 9.005, 10.05], [7.673, 6.866, 3.907], [7.476, 1.939, 3.453], [8.893, 5.776, 6.322], [0.459, 8.841, 1.431], [2.121, 8.43, 7.223], [5.267, 6.742, 5.208], [0.328, 0.302, 2.004], [8.187, 9.386, 3.677], [3.613, 10.719, 8.029], [2.514, 2.65, 3.074], [8.969, 3.738, 0.003], [4.345, 1.358, 4.783], [8.046, 9.747, 10.928], [4.137, 4.899, 2.395], [2.017, 0.031, 3.854], [9.795, 1.464, 9.129], [10.783, 7.687, 10.75], [5.654, 1.392, 7.769], [7.981, 7.859, 1.322], [11.43, 0.456, 5.54], [3.58, 3.186, 7.276], [2.723, 8.92, 3.137]], "Te": [[6.202, 5.86, 9.506], [11.324, 8.184, 8.976], [8.396, 3.013, 9.434], [1.114, 3.746, 10.482], [3.059, 7.279, 8.423], [6.639, 8.896, 0.485], [4.541, 11.092, 3.902], [5.224, 10.025, 7.32], [5.485, 5.099, 6.108], [0.278, 5.181, 3.129], [4.339, 2.993, 3.493], [11.012, 2.454, 7.895], [7.041, 1.614, 6.453], [0.875, 7.153, 0.563], [9.608, 8.786, 2.474], [3.621, 7.16, 3.002], [10.131, 10.467, 5.349], [6.534, 8.228, 4.509], [8.61, 5.659, 0.327], [0.979, 1.651, 4.058], [10.82, 1.027, 0.538], [2.05, 10.882, 10.096], [4.209, 2.464, 8.85], [5.871, 1.812, 0.616], [8.034, 10.661, 9.204], [1.798, 10.298, 6.695], [3.954, 4.85, 0.508]]}}, "structure_relaxed_by_dft": {"cubic_cell_side_angstrom": 11.601, "positions_angstrom": {"Nb": [[8.443, 7.368, 7.77], [1.539, 10.343, 2.343], [2.18, 4.294, 6.351], [7.867, 0.033, 2.916], [8.809, 5.473, 4.646], [8.573, 3.021, 2.348]], "O": [[6.991, 4.571, 5.086], [8.997, 9.327, 8.478], [0.811, 4.163, 7.55], [1.416, 6.739, 2.696], [6.635, 10.452, 1.681], [4.831, 8.333, 7.669], [0.901, 2.293, 0.365], [5.622, 3.725, 9.506], [2.554, 10.759, 0.952], [11.092, 9.79, 3.835], [8.05, 5.026, 9.415], [10.247, 7.048, 8.366], [8.175, 2.928, 7.549], [6.837, 5.784, 11.598], [10.559, 6.271, 4.029], [1.219, 6.861, 9.012], [10.308, 2.388, 1.98], [6.812, 3.414, 1.376], [9.373, 3.772, 4.105], [0.988, 2.264, 9.365], [8.032, 1.201, 1.284], [3.051, 6.031, 7.057], [1.119, 11.144, 8.491], [4.192, 10.194, 5.472], [6.474, 11.244, 4.309], [0.126, 9.736, 6.47], [7.896, 8.385, 6.356], [8.611, 5.096, 2.133], [5.481, 8.163, 2.902], [1.305, 5.104, 4.884], [10.205, 3.947, 8.907], [6.253, 10.278, 9.173], [2.949, 3.856, 10.105], [2.088, 4.677, 0.738], [11.104, 6.097, 1.274], [3.955, 4.212, 5.066], [4.31, 2.929, 0.667], [0.272, 11.241, 10.971], [6.783, 6.159, 7.553], [9.319, 0.254, 4.06], [3.645, 7.14, 1.212], [5.399, 1.082, 2.234], [9.372, 10.588, 1.742], [1.755, 2.423, 5.712], [7.952, 0.103, 7.155], [7.467, 7.49, 9.514], [1.968, 9.162, 10.22], [7.811, 6.982, 3.953], [7.621, 1.972, 3.558], [9.051, 5.951, 6.379], [0.414, 8.95, 1.476], [2.135, 8.621, 7.279], [5.413, 6.811, 5.24], [0.254, 0.262, 2.013], [8.254, 9.489, 3.727], [3.685, 10.799, 8.119], [2.622, 2.632, 3.141], [9.179, 3.831, 11.526], [4.414, 1.353, 4.849], [8.099, 9.935, 11.032], [4.164, 4.923, 2.512], [2.009, 0.029, 3.88], [9.969, 1.556, 9.326], [11.022, 7.743, 10.896], [5.7, 1.503, 7.874], [8.127, 8.025, 1.3], [11.533, 0.573, 5.492], [3.596, 3.352, 7.489], [2.745, 9.062, 3.101]], "Te": [[6.367, 5.902, 9.673], [11.506, 8.254, 9.124], [8.577, 3.068, 9.572], [1.163, 3.775, 10.737], [3.076, 7.392, 8.388], [6.778, 9.05, 0.474], [4.588, 11.284, 3.946], [5.271, 10.141, 7.352], [5.643, 5.236, 6.223], [0.303, 5.279, 3.17], [4.404, 3.051, 3.605], [11.209, 2.5, 8.084], [7.115, 1.669, 6.595], [0.87, 7.282, 0.634], [9.675, 8.922, 2.524], [3.694, 7.338, 3.073], [10.339, 10.686, 5.375], [6.669, 8.34, 4.584], [8.796, 5.694, 0.338], [1.05, 1.691, 4.112], [10.957, 1.059, 0.576], [2.013, 11.022, 10.302], [4.27, 2.536, 8.997], [6.005, 1.868, 0.675], [8.099, 10.766, 9.261], [1.865, 10.515, 6.849], [4.003, 4.883, 0.634]]}}, "run_times": ["melt and quench on the learned potential PET-MAD-S 1.6 (with VASP's single points, to correct its pressure), 6 runs (102 atoms): 7,431 to 10,357 s each on 4 vCPUs (AMD EPYC).", "r²SCAN+rVV10 relaxation in VASP, 6 runs (102 atoms): 484 to 2,838 s each on 16 vCPUs (AMD EPYC).", "r²SCAN response to a field in VASP, 4 runs (102 atoms): 1,332 to 3,341 s each on 16 vCPUs (AMD EPYC, Intel Xeon).", "r²SCAN+rVV10 force constants in VASP, 4 runs (102 atoms): 580 to 1,108 s each on 16 vCPUs (AMD EPYC, Intel Xeon).", "r²SCAN+rVV10 elastic constants in VASP, 6 runs (102 atoms): 1,044 to 1,710 s each on 16 vCPUs (AMD EPYC).", "HSE06 levels in VASP, 4 runs (102 atoms): 254 to 535 s each on 16 vCPUs (AMD EPYC, Intel Xeon).", "r²SCAN optical spectrum in VASP, 4 runs (102 atoms): 817 to 1,224 s each on 16 vCPUs (AMD EPYC)."]}